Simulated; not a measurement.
{"subject": "A step of wet etching: the Si–O bond of SiF₃–OAl(OH)₃⁻, attacked in water by HF₂⁻, with 3 further water molecules", "context": "The cluster is a free molecule that stands for one site of a silicate of Al, with no lattice to hold it. A metal starts with at most four neighbours here, fewer than it has in many solids, and so may react far more easily than its film. Its levels include its uptake of water, which is taken to be fast, so they aren't like for like with a nonmetal's. It can take up only the case's own few waters, which it shares with any second metal, so it may still have too few. The etchant is met in buffered and dilute HF. Clusters and etchants are crossed systematically, so this needn't be a workable etch, and one step's rate isn't a film's etch rate.", "cluster_smiles": "[OH][Al-]([OH])([OH])[O:2][Si:1](F)(F)F", "etchant_smiles": "[F-:3].F", "numbered_atoms": "1 is the centre, 2 leaves it, and 3 or an atom like it attacks. Protons on N, O, S and halogens are free to move, so the names are of the starting forms.", "total_charge": -2, "method": {"search": "A learned potential (OrbMol-v2), with a correction for the solvent that we fitted to DFT, searched at random for the complexes, intermediates and saddles, with protons passing directly or by way of the other molecules. It kept only paths on which the named etchant breaks the named bond, though a water may bind the centre too, and which leave the cluster's other bonds whole. So an attack by another of the molecules, on another bond or on a capping group may be faster. It also left out structures with a further bridge to a metal, which can be much lower. Most of that search ran on a quicker network that we taught to copy the potential, which then refined the lowest. A second search tried more of the waters on each metal, and other ways of sharing them and their protons, at the minima and saddles of the likelier paths, and a third did so again at those that then seemed to decide the barrier. DFT converged those that seemed clearly lower, and ωB97M-V chose among them. B3LYP-D4 binds each of a metal's ligands about 10 kJ/mol more weakly than ωB97M-V. That, and its liking for H₃O⁺, were then allowed for in choosing those forms, the paths and the side wells. All structures are closed shells, so no path by way of radicals, or of the solid's own electrons and holes, was searched.", "structures_and_vibrations": "B3LYP-D4 in PySCF, in a C-PCM continuum of water with SMD's radii (but at least 2 Å for metals), then converged the lowest candidates, followed each saddle downhill to both its ends by relaxations in short steps, and gave the vibrations, by differences of its forces. Its basis is def2-SVP on H to F, and def2-TZVP on heavier atoms without the main groups' f functions, with diffuse functions on N, chalcogens and halogens. Every structure, vibration and energy here is from DFT or beyond. ", "energies": "Final energies are single points by PySCF, in the def2-TZVPD basis with density fitting, in SMD's continuum of water at 25 °C, with SMD18's radii for Br and I and at least 2 Å for each metal. Elements past Kr have def2's scalar-relativistic core potentials, and there is no other relativity, no spin–orbit coupling and no counterpoise correction. The second continuum is C-PCM, with 1.2 times the van der Waals radii (1.32 Å for H, and at least 2.4 Å for metals) and no surface tensions. The values in a vacuum are on the same structures. There most ions with two or more negative charges don't bind their last electrons, which only the basis holds in. CCSD(T) is a composite estimate of its basis limit in a vacuum, with ωB97M-V's solvation energy added: Hartree–Fock in quadruple zeta, MP2's correlation extrapolated from triple and quadruple zeta (both by PySCF), and Psi4's DLPNO-CCSD(T) less its local MP2 in triple zeta, with its normal cut-offs, but for a tight one on pairs and looser ones on triples. The bases are jun-cc-pV(n+d)Z for H, B to F and Al to Cl, cc-pwCVnZ for the d block, and aug-cc-pwCVnZ less its highest diffuse shell for the heavier p block, with core potentials from Cu on. The d block's outer cores and the heavier p block's d shells are correlated, and other cores are frozen. On 14 small reactions of ours, the local approximation was 0.014 eV (0.6% of their mean size) from canonical CCSD(T) on average, and at most 0.04 eV (3%), and bound every complex a little too weakly.", "charges_and_bond_orders": "Charges, Wiberg's bond orders (both in intrinsic atomic orbitals) and frontier levels are ωB97M-V's in SMD. Atoms are numbered by their lines in that point's own structure, and angles are in degrees.", "free_energies": "A free energy adds to each method's energy the zero-point and thermal terms of a rigid rotor and harmonic oscillator, with Grimme's free-rotor entropy for soft modes, at 1 mol/L. Each state is the lowest arrangement that was found for it, with no symmetry number or entropy of conformers, so values are for one bond. Changes of conformer and of hydrogen bonds, the moves of protons away from an intermediate's centre or within the reactants' and products' complexes, and a metal's uptake of water are all taken to be fast.", "barriers_and_rates": "The barrier is the largest rise in free energy along the path, from the separate reactants, their complex, or any intermediate that is reached before that rise's top. B3LYP-D4, with estimated thermal terms, judges which minima off the path are so reached. But where such a minimum seemed deep enough to raise the barrier, and its way in lay within about 30 kJ/mol of that top, ωB97M-V at 25 °C settles it for all methods. Every method's barrier is along the path that is lowest by ωB97M-V, which needn't be its own lowest. Rates are Eyring's, with no tunnelling or recrossing. The continuum is that of pure water at 25 °C at every temperature, which is a rough stand-in for a hot or concentrated bath, and its own entropy is counted in the energy. Bringing molecules together costs a gas's entropy here, so a barrier from the separate reactants probably grows too fast with temperature, by roughly 15 kJ/mol in 100 K, and these rates give no reliable activation energy."}, "known_errors": "These calculations missed their check against measurements, in every method. On 31 measured rates of molecules in water, ωB97M-V's barriers are 13 kJ/mol (17%) off on average, which is over a hundredfold in rate. It orders 49 of 53 clearly different pairs of molecules' rates rightly, but its differences are about as far off as the measured ones are large. Against 19 etch rates of Si, Ge and their compounds, each taken as one site's barrier, it's 27 kJ/mol (30%) off, and orders only 16 of 21 clear pairs rightly, so it doesn't predict selectivities. Its 22 activation energies are 30 kJ/mol (51%) too low on average. No molecule tested an oxidation, fluoride's attack on Si, or any bond of Si or Ge but Si–O, and nothing tested HfO₂, ZrO₂, a low-k film or any III–V compound but AlN. For Si–O bonds, ωB97M-V's barriers are 13 kJ/mol (19%) too high on average for four methylsiloxanes with H₃O⁺ and OH⁻, but 30 (30%) too low against six etch rates of silica. In our own tests, three new searches in place of the one, with an earlier and less thorough way of following them up, moved 102 barriers by 4 kJ/mol (6%) on average, 13 of them by over 10, and by at most 26. Converging and vibrating the structures again in a triple-zeta basis on every atom moved 21 smaller cases' barriers by 1.2 kJ/mol (1.4%) on average, and by at most 4. The forces leave out the grid's response. Adding it, on a finer grid, moved 34 structures' free energies by 0.3 kJ/mol on average (0.4% of a typical barrier), and by at most 3.", "separate_reactants": {"about": "The zero of every level is the cluster alone at 1 mol/L, and the etchant together with its waters at 1 mol/L, each in the continuum. Its metal has taken up no more water there, so the other levels include any that it then binds. The etchant's waters are arranged as in a further search, for forms with fewer hydrogen bonds, whose softer vibrations lower the free energy. ", "cluster": {"centre": "Si6", "centre's_charge": 2.12, "centre's_neighbours": [{"atoms": "Si6–O5", "group": "O(Al), which leaves", "length_ang": 1.558, "bond_order": 0.91, "charge": -1.07, "hydrogen_bonds_accepted": 0}, {"atoms": "Si6–F7", "group": "F", "length_ang": 1.598, "bond_order": 0.64, "charge": -0.58, "hydrogen_bonds_accepted": 0, "angle_from_the_leaving_atom": 114}, {"atoms": "Si6–F8", "group": "F", "length_ang": 1.596, "bond_order": 0.64, "charge": -0.58, "hydrogen_bonds_accepted": 0, "angle_from_the_leaving_atom": 113}, {"atoms": "Si6–F9", "group": "F", "length_ang": 1.598, "bond_order": 0.64, "charge": -0.58, "hydrogen_bonds_accepted": 0, "angle_from_the_leaving_atom": 114}], "highest_filled_eV": -10.439, "lowest_empty_eV": 0.563}, "etchant_with_its_waters": {"molecules": "HF₂⁻ + 3 H₂O", "highest_filled_eV": -11.33, "imaginary_modes_counted_as_real_per_cm": ["52i"]}}, "mechanism": "associative: the centre takes a new group, and the bond breaks afterwards", "lowest_path_found": [{"point": "the reactants' complex", "molecules": "AlSiH₄O₄F₃ + 2 F⁻ + 3 H₂O", "free_energy_at_25_C_kJ_per_mol": {"ωB97M-V": 31.9, "PBE0-D3(BJ)": 25.8, "r²SCAN-D4": 16.2, "LC-ωPBE-D3(BJ)": 33.6, "ωB97M-V in C-PCM": 30.5}, "energy_without_thermal_terms_by_ωB97M-V_kJ_per_mol": -55.1, "centre": "Si6", "centre's_charge": 2.11, "centre's_neighbours": [{"atoms": "Si6–O5", "group": "O(Al), which leaves", "length_ang": 1.558, "bond_order": 0.9, "charge": -1.06, "hydrogen_bonds_accepted": 0}, {"atoms": "Si6–F7", "group": "F", "length_ang": 1.595, "bond_order": 0.64, "charge": -0.58, "hydrogen_bonds_accepted": 0, "angle_from_the_leaving_atom": 114}, {"atoms": "Si6–F8", "group": "F", "length_ang": 1.594, "bond_order": 0.64, "charge": -0.57, "hydrogen_bonds_accepted": 0, "angle_from_the_leaving_atom": 115}, {"atoms": "Si6–F9", "group": "F", "length_ang": 1.596, "bond_order": 0.64, "charge": -0.58, "hydrogen_bonds_accepted": 0, "angle_from_the_leaving_atom": 113}]}, {"point": "saddle 1", "what": "Between the two ends of its descents, Si6–F10 forms.", "unstable_mode_per_cm": "87i", "that_mode_mostly_changes": ["Si6–F10"], "free_energy_at_25_C_kJ_per_mol": {"ωB97M-V": 45.1, "PBE0-D3(BJ)": 44.1, "r²SCAN-D4": 30.0, "LC-ωPBE-D3(BJ)": 50.9, "ωB97M-V in C-PCM": 40.8}, "energy_without_thermal_terms_by_ωB97M-V_kJ_per_mol": -48.2, "centre": "Si6", "centre's_charge": 2.08, "centre's_neighbours": [{"atoms": "Si6–O5", "group": "O(Al), which leaves", "length_ang": 1.57, "bond_order": 0.87, "charge": -1.06, "hydrogen_bonds_accepted": 0}, {"atoms": "Si6–F7", "group": "F", "length_ang": 1.599, "bond_order": 0.63, "charge": -0.58, "hydrogen_bonds_accepted": 0, "angle_from_the_leaving_atom": 119}, {"atoms": "Si6–F8", "group": "F", "length_ang": 1.598, "bond_order": 0.64, "charge": -0.58, "hydrogen_bonds_accepted": 0, "angle_from_the_leaving_atom": 119}, {"atoms": "Si6–F9", "group": "F", "length_ang": 1.624, "bond_order": 0.6, "charge": -0.6, "hydrogen_bonds_accepted": 0, "angle_from_the_leaving_atom": 105}, {"atoms": "Si6–F10", "group": "F", "length_ang": 2.477, "bond_order": 0.13, "charge": -0.67, "hydrogen_bonds_accepted": 2, "angle_from_the_leaving_atom": 83}]}, {"point": "intermediate 1", "what": "an adduct", "molecules": "AlSiH₃O₄F₄²⁻ + HF + 3 H₂O", "free_energy_at_25_C_kJ_per_mol": {"ωB97M-V": 8.7, "PBE0-D3(BJ)": 8.7, "r²SCAN-D4": -0.9, "LC-ωPBE-D3(BJ)": 13.4, "ωB97M-V in C-PCM": 0.0}, "energy_without_thermal_terms_by_ωB97M-V_kJ_per_mol": -81.6, "centre": "Si6", "centre's_charge": 2.02, "centre's_neighbours": [{"atoms": "Si6–O5", "group": "O(Al), which leaves", "length_ang": 1.606, "bond_order": 0.79, "charge": -1.08, "hydrogen_bonds_accepted": 0}, {"atoms": "Si6–F7", "group": "F", "length_ang": 1.654, "bond_order": 0.57, "charge": -0.6, "hydrogen_bonds_accepted": 1, "angle_from_the_leaving_atom": 121}, {"atoms": "Si6–F8", "group": "F", "length_ang": 1.729, "bond_order": 0.48, "charge": -0.62, "hydrogen_bonds_accepted": 1, "angle_from_the_leaving_atom": 95}, {"atoms": "Si6–F9", "group": "F", "length_ang": 1.641, "bond_order": 0.59, "charge": -0.6, "hydrogen_bonds_accepted": 0, "angle_from_the_leaving_atom": 120}, {"atoms": "Si6–F10", "group": "F", "length_ang": 1.725, "bond_order": 0.49, "charge": -0.63, "hydrogen_bonds_accepted": 1, "angle_from_the_leaving_atom": 94}]}, {"point": "saddle 2", "what": "Between the two ends of its descents, Si6–O14 forms and H19 moves from F11 to O5.", "unstable_mode_per_cm": "90i", "that_mode_mostly_changes": ["Si6–O14"], "free_energy_at_25_C_kJ_per_mol": {"ωB97M-V": 31.6, "PBE0-D3(BJ)": 39.5, "r²SCAN-D4": 22.6, "LC-ωPBE-D3(BJ)": 40.2, "ωB97M-V in C-PCM": 27.2}, "energy_without_thermal_terms_by_ωB97M-V_kJ_per_mol": -55.2, "centre": "Si6", "centre's_charge": 2.02, "centre's_neighbours": [{"atoms": "Si6–O5", "group": "O(Al), which leaves", "length_ang": 1.678, "bond_order": 0.65, "charge": -0.99, "hydrogen_bonds_accepted": 1}, {"atoms": "Si6–F7", "group": "F", "length_ang": 1.678, "bond_order": 0.54, "charge": -0.64, "hydrogen_bonds_accepted": 0, "angle_from_the_leaving_atom": 91}, {"atoms": "Si6–F8", "group": "F", "length_ang": 1.66, "bond_order": 0.57, "charge": -0.61, "hydrogen_bonds_accepted": 0, "angle_from_the_leaving_atom": 151}, {"atoms": "Si6–F9", "group": "F", "length_ang": 1.649, "bond_order": 0.56, "charge": -0.6, "hydrogen_bonds_accepted": 1, "angle_from_the_leaving_atom": 106}, {"atoms": "Si6–F10", "group": "F", "length_ang": 1.694, "bond_order": 0.51, "charge": -0.61, "hydrogen_bonds_accepted": 0, "angle_from_the_leaving_atom": 89}, {"atoms": "Si6–O14", "group": "OH₂", "length_ang": 2.829, "bond_order": 0.08, "charge": -0.81, "hydrogen_bonds_accepted": 0, "angle_from_the_leaving_atom": 76}], "other_changing_bonds": [{"atoms": "O5–H19", "length_ang": 1.298, "bond_order": 0.33}, {"atoms": "F11–H19", "length_ang": 1.075, "bond_order": 0.48}]}, {"point": "intermediate 2", "what": "an adduct", "molecules": "AlSiH₆O₅F₄⁻ + F⁻ + 2 H₂O", "free_energy_at_25_C_kJ_per_mol": {"ωB97M-V": 6.2, "PBE0-D3(BJ)": 15.3, "r²SCAN-D4": -3.4, "LC-ωPBE-D3(BJ)": 12.5, "ωB97M-V in C-PCM": -0.4}, "energy_without_thermal_terms_by_ωB97M-V_kJ_per_mol": -99.5, "centre": "Si6", "centre's_charge": 1.99, "centre's_neighbours": [{"atoms": "Si6–O5", "group": "OH(Al), which leaves", "length_ang": 1.826, "bond_order": 0.45, "charge": -0.87, "hydrogen_bonds_accepted": 0}, {"atoms": "Si6–F7", "group": "F", "length_ang": 1.682, "bond_order": 0.53, "charge": -0.64, "hydrogen_bonds_accepted": 0, "angle_from_the_leaving_atom": 176}, {"atoms": "Si6–F8", "group": "F", "length_ang": 1.682, "bond_order": 0.53, "charge": -0.64, "hydrogen_bonds_accepted": 0, "angle_from_the_leaving_atom": 91}, {"atoms": "Si6–F9", "group": "F", "length_ang": 1.681, "bond_order": 0.52, "charge": -0.64, "hydrogen_bonds_accepted": 0, "angle_from_the_leaving_atom": 89}, {"atoms": "Si6–F10", "group": "F", "length_ang": 1.689, "bond_order": 0.5, "charge": -0.62, "hydrogen_bonds_accepted": 0, "angle_from_the_leaving_atom": 87}, {"atoms": "Si6–O14", "group": "OH₂", "length_ang": 1.882, "bond_order": 0.41, "charge": -0.73, "hydrogen_bonds_accepted": 0, "angle_from_the_leaving_atom": 87}]}, {"point": "saddle 3", "what": "Between the two ends of its descents, H23 moves from O14 to O13.", "unstable_mode_per_cm": "558i", "that_mode_mostly_changes": ["O13–H23", "O14–H23"], "free_energy_at_25_C_kJ_per_mol": {"ωB97M-V": 17.3, "PBE0-D3(BJ)": 19.4, "r²SCAN-D4": 1.7, "LC-ωPBE-D3(BJ)": 17.1, "ωB97M-V in C-PCM": 10.6}, "energy_without_thermal_terms_by_ωB97M-V_kJ_per_mol": -71.0, "centre": "Si6", "centre's_charge": 1.98, "centre's_neighbours": [{"atoms": "Si6–O5", "group": "OH(Al), which leaves", "length_ang": 1.797, "bond_order": 0.47, "charge": -0.89, "hydrogen_bonds_accepted": 0}, {"atoms": "Si6–F7", "group": "F", "length_ang": 1.696, "bond_order": 0.52, "charge": -0.65, "hydrogen_bonds_accepted": 0, "angle_from_the_leaving_atom": 176}, {"atoms": "Si6–F8", "group": "F", "length_ang": 1.708, "bond_order": 0.48, "charge": -0.63, "hydrogen_bonds_accepted": 0, "angle_from_the_leaving_atom": 88}, {"atoms": "Si6–F9", "group": "F", "length_ang": 1.695, "bond_order": 0.51, "charge": -0.65, "hydrogen_bonds_accepted": 0, "angle_from_the_leaving_atom": 90}, {"atoms": "Si6–F10", "group": "F", "length_ang": 1.694, "bond_order": 0.52, "charge": -0.64, "hydrogen_bonds_accepted": 0, "angle_from_the_leaving_atom": 92}, {"atoms": "Si6–O14", "group": "OH₂", "length_ang": 1.83, "bond_order": 0.46, "charge": -0.78, "hydrogen_bonds_accepted": 0, "angle_from_the_leaving_atom": 88}], "other_changing_bonds": [{"atoms": "O13–H23", "length_ang": 1.23, "bond_order": 0.4}, {"atoms": "O14–H23", "length_ang": 1.186, "bond_order": 0.44}]}, {"point": "intermediate 3", "what": "an adduct", "molecules": "AlSiH₆O₅F₄⁻ + F⁻ + 2 H₂O", "free_energy_at_25_C_kJ_per_mol": {"ωB97M-V": 12.5, "PBE0-D3(BJ)": 18.1, "r²SCAN-D4": 3.0, "LC-ωPBE-D3(BJ)": 16.2, "ωB97M-V in C-PCM": 8.4}, "energy_without_thermal_terms_by_ωB97M-V_kJ_per_mol": -84.5, "centre": "Si6", "centre's_charge": 1.98, "centre's_neighbours": [{"atoms": "Si6–O5", "group": "OH(Al), which leaves", "length_ang": 1.88, "bond_order": 0.41, "charge": -0.85, "hydrogen_bonds_accepted": 0}, {"atoms": "Si6–F7", "group": "F", "length_ang": 1.707, "bond_order": 0.49, "charge": -0.62, "hydrogen_bonds_accepted": 1, "angle_from_the_leaving_atom": 89}, {"atoms": "Si6–F8", "group": "F", "length_ang": 1.702, "bond_order": 0.51, "charge": -0.65, "hydrogen_bonds_accepted": 0, "angle_from_the_leaving_atom": 85}, {"atoms": "Si6–F9", "group": "F", "length_ang": 1.69, "bond_order": 0.53, "charge": -0.65, "hydrogen_bonds_accepted": 0, "angle_from_the_leaving_atom": 176}, {"atoms": "Si6–F10", "group": "F", "length_ang": 1.722, "bond_order": 0.48, "charge": -0.63, "hydrogen_bonds_accepted": 1, "angle_from_the_leaving_atom": 88}, {"atoms": "Si6–O14", "group": "OH", "length_ang": 1.748, "bond_order": 0.56, "charge": -0.89, "hydrogen_bonds_accepted": 1, "angle_from_the_leaving_atom": 90}]}, {"point": "saddle 4", "what": "Between the two ends of its descents, Si6–O5 breaks.", "unstable_mode_per_cm": "82i", "that_mode_mostly_changes": ["O5–Si6"], "free_energy_at_25_C_kJ_per_mol": {"ωB97M-V": 36.7, "PBE0-D3(BJ)": 42.6, "r²SCAN-D4": 27.1, "LC-ωPBE-D3(BJ)": 44.1, "ωB97M-V in C-PCM": 35.6}, "energy_without_thermal_terms_by_ωB97M-V_kJ_per_mol": -58.6, "centre": "Si6", "centre's_charge": 2.03, "centre's_neighbours": [{"atoms": "Si6–O5", "group": "OH(Al), which leaves", "length_ang": 2.85, "bond_order": 0.07, "charge": -0.96, "hydrogen_bonds_accepted": 0}, {"atoms": "Si6–F7", "group": "F", "length_ang": 1.694, "bond_order": 0.5, "charge": -0.6, "hydrogen_bonds_accepted": 1, "angle_from_the_leaving_atom": 84}, {"atoms": "Si6–F8", "group": "F", "length_ang": 1.652, "bond_order": 0.58, "charge": -0.61, "hydrogen_bonds_accepted": 0, "angle_from_the_leaving_atom": 72}, {"atoms": "Si6–F9", "group": "F", "length_ang": 1.634, "bond_order": 0.58, "charge": -0.61, "hydrogen_bonds_accepted": 0, "angle_from_the_leaving_atom": 175}, {"atoms": "Si6–F10", "group": "F", "length_ang": 1.682, "bond_order": 0.54, "charge": -0.64, "hydrogen_bonds_accepted": 0, "angle_from_the_leaving_atom": 86}, {"atoms": "Si6–O14", "group": "OH", "length_ang": 1.694, "bond_order": 0.65, "charge": -0.88, "hydrogen_bonds_accepted": 1, "angle_from_the_leaving_atom": 77}]}, {"point": "the products' complex", "molecules": "SiH₂OF₅⁻ + AlH₄O₄⁻ + 2 H₂O", "free_energy_at_25_C_kJ_per_mol": {"ωB97M-V": -11.5, "PBE0-D3(BJ)": -1.3, "r²SCAN-D4": -19.8, "LC-ωPBE-D3(BJ)": -1.8, "ωB97M-V in C-PCM": -13.1}, "energy_without_thermal_terms_by_ωB97M-V_kJ_per_mol": -110.5, "centre": "Si6", "centre's_charge": 2.0, "centre's_neighbours": [{"atoms": "Si6–O5", "group": "OH(Al), which leaves", "length_ang": 3.833, "bond_order": 0, "charge": -0.93, "hydrogen_bonds_accepted": 1}, {"atoms": "Si6–F7", "group": "F", "length_ang": 1.686, "bond_order": 0.53, "charge": -0.65, "hydrogen_bonds_accepted": 0}, {"atoms": "Si6–F8", "group": "F", "length_ang": 1.689, "bond_order": 0.51, "charge": -0.65, "hydrogen_bonds_accepted": 0}, {"atoms": "Si6–F9", "group": "F", "length_ang": 1.734, "bond_order": 0.47, "charge": -0.61, "hydrogen_bonds_accepted": 2}, {"atoms": "Si6–F10", "group": "F", "length_ang": 1.69, "bond_order": 0.51, "charge": -0.65, "hydrogen_bonds_accepted": 0}, {"atoms": "Si6–F11", "group": "F", "length_ang": 1.692, "bond_order": 0.52, "charge": -0.65, "hydrogen_bonds_accepted": 0}, {"atoms": "Si6–O12", "group": "OH₂", "length_ang": 1.862, "bond_order": 0.42, "charge": -0.72, "hydrogen_bonds_accepted": 0}]}], "barrier": {"at_25_C_kJ_per_mol": {"ωB97M-V": 45.1, "PBE0-D3(BJ)": 44.1, "r²SCAN-D4": 30.5, "LC-ωPBE-D3(BJ)": 50.9, "ωB97M-V in C-PCM": 40.8}, "range_over_the_methods_kJ_per_mol": 20.4, "that_range_as_percent_of_ωB97M-V's_barrier": 45, "by_ωB97M-V_it_runs": "from the separate reactants to saddle 1", "its_parts_by_ωB97M-V_kJ_per_mol": {"energy_in_a_vacuum": 160.4, "the_continuum": -208.6, "zero_point_energy": 20.2, "thermal_enthalpy": -11.1, "minus_T_times_entropy": 84.2}, "the_same_rise_by_the_structures'_B3LYP-D4_kJ_per_mol": 36.3}, "rates": [{"celsius": 25, "barrier_by_ωB97M-V_kJ_per_mol": 45.1, "log10_of_the_rate_per_second_with_1_mol_per_L_of_etchant": {"ωB97M-V": 4.9, "PBE0-D3(BJ)": 5.1, "r²SCAN-D4": 7.4, "LC-ωPBE-D3(BJ)": 3.9, "ωB97M-V in C-PCM": 5.7}}, {"celsius": 80, "barrier_by_ωB97M-V_kJ_per_mol": 59.6, "log10_of_the_rate_per_second_with_1_mol_per_L_of_etchant": {"ωB97M-V": 4.1, "PBE0-D3(BJ)": 4.2, "r²SCAN-D4": 6.3, "LC-ωPBE-D3(BJ)": 3.2, "ωB97M-V in C-PCM": 4.7}}], "another_path": {"mechanism": "associative: the centre takes a new group, and the bond breaks afterwards", "points": ["the reactants' complex", "saddle 1", "intermediate 1", {"point": "saddle 5", "what": "Between the two ends of its descents, Si6–F11 forms and H17 moves from F11 to O4.", "unstable_mode_per_cm": "147i", "that_mode_mostly_changes": ["Si6–F11", "F11–H17", "O4–H17"], "free_energy_at_25_C_kJ_per_mol": {"ωB97M-V": 42.4, "PBE0-D3(BJ)": 47.7, "r²SCAN-D4": 30.2, "LC-ωPBE-D3(BJ)": 50.4, "ωB97M-V in C-PCM": 33.1}, "energy_without_thermal_terms_by_ωB97M-V_kJ_per_mol": -46.7, "centre": "Si6", "centre's_charge": 2.0, "centre's_neighbours": [{"atoms": "Si6–O5", "group": "O(Al), which leaves", "length_ang": 1.666, "bond_order": 0.69, "charge": -1.07, "hydrogen_bonds_accepted": 1}, {"atoms": "Si6–F7", "group": "F", "length_ang": 1.677, "bond_order": 0.55, "charge": -0.63, "hydrogen_bonds_accepted": 0, "angle_from_the_leaving_atom": 158}, {"atoms": "Si6–F8", "group": "F", "length_ang": 1.653, "bond_order": 0.56, "charge": -0.63, "hydrogen_bonds_accepted": 0, "angle_from_the_leaving_atom": 104}, {"atoms": "Si6–F9", "group": "F", "length_ang": 1.693, "bond_order": 0.52, "charge": -0.64, "hydrogen_bonds_accepted": 0, "angle_from_the_leaving_atom": 91}, {"atoms": "Si6–F10", "group": "F", "length_ang": 1.709, "bond_order": 0.5, "charge": -0.62, "hydrogen_bonds_accepted": 0, "angle_from_the_leaving_atom": 91}, {"atoms": "Si6–F11", "group": "F", "length_ang": 2.534, "bond_order": 0.12, "charge": -0.65, "hydrogen_bonds_accepted": 1, "angle_from_the_leaving_atom": 81}], "other_changing_bonds": [{"atoms": "O4–H17", "length_ang": 1.167, "bond_order": 0.46}, {"atoms": "F11–H17", "length_ang": 1.185, "bond_order": 0.36}], "other_imaginary_modes_counted_as_real_per_cm": ["16i"]}, {"point": "intermediate 4", "what": "an adduct", "molecules": "AlSiH₄O₄F₅²⁻ + 3 H₂O", "free_energy_at_25_C_kJ_per_mol": {"ωB97M-V": 17.3, "PBE0-D3(BJ)": 28.2, "r²SCAN-D4": 8.5, "LC-ωPBE-D3(BJ)": 27.3, "ωB97M-V in C-PCM": 13.4}, "energy_without_thermal_terms_by_ωB97M-V_kJ_per_mol": -86.8, "centre": "Si6", "centre's_charge": 1.97, "centre's_neighbours": [{"atoms": "Si6–O5", "group": "O(Al), which leaves", "length_ang": 1.722, "bond_order": 0.59, "charge": -1.07, "hydrogen_bonds_accepted": 1}, {"atoms": "Si6–F7", "group": "F", "length_ang": 1.722, "bond_order": 0.5, "charge": -0.66, "hydrogen_bonds_accepted": 0, "angle_from_the_leaving_atom": 178}, {"atoms": "Si6–F8", "group": "F", "length_ang": 1.71, "bond_order": 0.5, "charge": -0.66, "hydrogen_bonds_accepted": 0, "angle_from_the_leaving_atom": 92}, {"atoms": "Si6–F9", "group": "F", "length_ang": 1.753, "bond_order": 0.45, "charge": -0.63, "hydrogen_bonds_accepted": 1, "angle_from_the_leaving_atom": 91}, {"atoms": "Si6–F10", "group": "F", "length_ang": 1.714, "bond_order": 0.49, "charge": -0.66, "hydrogen_bonds_accepted": 0, "angle_from_the_leaving_atom": 93}, {"atoms": "Si6–F11", "group": "F", "length_ang": 1.769, "bond_order": 0.44, "charge": -0.62, "hydrogen_bonds_accepted": 1, "angle_from_the_leaving_atom": 92}]}, {"point": "saddle 6", "what": "Between the two ends of its descents, H18 moves from O14 to O5 and H20 moves from O12 to O14.", "unstable_mode_per_cm": "732i", "that_mode_mostly_changes": ["O14–H20", "O12–H20"], "free_energy_at_25_C_kJ_per_mol": {"ωB97M-V": 27.9, "PBE0-D3(BJ)": 30.9, "r²SCAN-D4": 5.5, "LC-ωPBE-D3(BJ)": 32.0, "ωB97M-V in C-PCM": 26.6}, "energy_without_thermal_terms_by_ωB97M-V_kJ_per_mol": -65.2, "centre": "Si6", "centre's_charge": 1.98, "centre's_neighbours": [{"atoms": "Si6–O5", "group": "O(Al), which leaves", "length_ang": 1.735, "bond_order": 0.56, "charge": -1.03, "hydrogen_bonds_accepted": 1}, {"atoms": "Si6–F7", "group": "F", "length_ang": 1.72, "bond_order": 0.5, "charge": -0.66, "hydrogen_bonds_accepted": 0, "angle_from_the_leaving_atom": 178}, {"atoms": "Si6–F8", "group": "F", "length_ang": 1.713, "bond_order": 0.49, "charge": -0.66, "hydrogen_bonds_accepted": 0, "angle_from_the_leaving_atom": 92}, {"atoms": "Si6–F9", "group": "F", "length_ang": 1.752, "bond_order": 0.45, "charge": -0.63, "hydrogen_bonds_accepted": 1, "angle_from_the_leaving_atom": 91}, {"atoms": "Si6–F10", "group": "F", "length_ang": 1.719, "bond_order": 0.49, "charge": -0.66, "hydrogen_bonds_accepted": 0, "angle_from_the_leaving_atom": 93}, {"atoms": "Si6–F11", "group": "F", "length_ang": 1.737, "bond_order": 0.46, "charge": -0.63, "hydrogen_bonds_accepted": 0, "angle_from_the_leaving_atom": 90}], "other_changing_bonds": [{"atoms": "O5–H18", "length_ang": 1.375, "bond_order": 0.27}, {"atoms": "O12–H20", "length_ang": 1.161, "bond_order": 0.47}, {"atoms": "O14–H18", "length_ang": 1.091, "bond_order": 0.56}, {"atoms": "O14–H20", "length_ang": 1.269, "bond_order": 0.37}]}, {"point": "intermediate 5", "what": "an adduct", "molecules": "AlSiH₄O₄F₅²⁻ + 3 H₂O", "free_energy_at_25_C_kJ_per_mol": {"ωB97M-V": -26.7, "PBE0-D3(BJ)": -13.8, "r²SCAN-D4": -32.6, "LC-ωPBE-D3(BJ)": -15.8, "ωB97M-V in C-PCM": -30.7}, "energy_without_thermal_terms_by_ωB97M-V_kJ_per_mol": -127.7, "centre": "Si6", "centre's_charge": 2.0, "centre's_neighbours": [{"atoms": "Si6–O5", "group": "OH(Al), which leaves", "length_ang": 1.823, "bond_order": 0.45, "charge": -0.88, "hydrogen_bonds_accepted": 0}, {"atoms": "Si6–F7", "group": "F", "length_ang": 1.695, "bond_order": 0.52, "charge": -0.65, "hydrogen_bonds_accepted": 0, "angle_from_the_leaving_atom": 178}, {"atoms": "Si6–F8", "group": "F", "length_ang": 1.696, "bond_order": 0.51, "charge": -0.65, "hydrogen_bonds_accepted": 0, "angle_from_the_leaving_atom": 89}, {"atoms": "Si6–F9", "group": "F", "length_ang": 1.728, "bond_order": 0.47, "charge": -0.63, "hydrogen_bonds_accepted": 1, "angle_from_the_leaving_atom": 89}, {"atoms": "Si6–F10", "group": "F", "length_ang": 1.701, "bond_order": 0.5, "charge": -0.65, "hydrogen_bonds_accepted": 0, "angle_from_the_leaving_atom": 90}, {"atoms": "Si6–F11", "group": "F", "length_ang": 1.704, "bond_order": 0.49, "charge": -0.63, "hydrogen_bonds_accepted": 0, "angle_from_the_leaving_atom": 87}]}, {"point": "saddle 7", "what": "Between the two ends of its descents, Si6–O5 breaks.", "unstable_mode_per_cm": "69i", "that_mode_mostly_changes": ["O5–Si6"], "free_energy_at_25_C_kJ_per_mol": {"ωB97M-V": 24.0, "PBE0-D3(BJ)": 30.3, "r²SCAN-D4": 17.2, "LC-ωPBE-D3(BJ)": 35.7, "ωB97M-V in C-PCM": 18.8}, "energy_without_thermal_terms_by_ωB97M-V_kJ_per_mol": -63.8, "centre": "Si6", "centre's_charge": 2.08, "centre's_neighbours": [{"atoms": "Si6–O5", "group": "OH(Al), which leaves", "length_ang": 3.14, "bond_order": 0.04, "charge": -0.98, "hydrogen_bonds_accepted": 0}, {"atoms": "Si6–F7", "group": "F", "length_ang": 1.688, "bond_order": 0.53, "charge": -0.61, "hydrogen_bonds_accepted": 1, "angle_from_the_leaving_atom": 88}, {"atoms": "Si6–F8", "group": "F", "length_ang": 1.625, "bond_order": 0.6, "charge": -0.6, "hydrogen_bonds_accepted": 0, "angle_from_the_leaving_atom": 177}, {"atoms": "Si6–F9", "group": "F", "length_ang": 1.641, "bond_order": 0.59, "charge": -0.6, "hydrogen_bonds_accepted": 0, "angle_from_the_leaving_atom": 68}, {"atoms": "Si6–F10", "group": "F", "length_ang": 1.644, "bond_order": 0.58, "charge": -0.59, "hydrogen_bonds_accepted": 0, "angle_from_the_leaving_atom": 73}, {"atoms": "Si6–F11", "group": "F", "length_ang": 1.67, "bond_order": 0.55, "charge": -0.63, "hydrogen_bonds_accepted": 0, "angle_from_the_leaving_atom": 83}]}, "the products' complex"], "barrier_at_25_C_kJ_per_mol": {"ωB97M-V": 50.8, "PBE0-D3(BJ)": 47.7, "r²SCAN-D4": 49.8, "LC-ωPBE-D3(BJ)": 51.5, "ωB97M-V in C-PCM": 49.4}}, "net_reaction": {"about": "That bond's reaction with the neutral reagent, between separate molecules in the continuum with no explicit water, each at 1 mol/L but for water, which is pure. Against eight measured equilibria, ωB97M-V's net reactions are 28 kJ/mol (109%) too favourable for the four in which HF replaces a borate's OH, and 6 (47%) off on average for the rest. Against the NBS tables (Wagman et al., J. Phys. Chem. Ref. Data 11, Suppl. 2, 1982), ωB97M-V in SMD hydrates a lone HF 14 kJ/mol (43%) too weakly, and a water 4 kJ/mol (16%) too strongly, which by itself makes the side with HF too high.", "smiles": "F + [OH][Al-]([OH])([OH])[O][Si](F)(F)F >> F[Si](F)(F)F + [OH][Al-]([OH])([OH])[OH]", "free_energy_at_25_C_kJ_per_mol": {"ωB97M-V": 29.8, "PBE0-D3(BJ)": 31.1, "r²SCAN-D4": 26.6, "LC-ωPBE-D3(BJ)": 33.4, "CCSD(T)": 28.3, "ωB97M-V in C-PCM": 38.6}, "energy_without_thermal_terms_by_ωB97M-V_kJ_per_mol": 39.2}, "other_saddles_or_held_points": {"about": "These are the structures' own B3LYP-D4 energies, with no thermal terms, above the reactants' complex. None is on the paths above.", "list": [{"between": ["the products' complex", "intermediate 2"], "is_a_saddle": true, "energy_kJ_per_mol": 28.6, "changing_bonds_ang": ["O–H 1.03", "O–Si 2.87", "O–H 1.53"]}]}, "starts_in_the_search": 9281, "doubts": ["With a charge of -2, the continuum's errors are likely to be much larger than usual."], "series": ["SiF₃ bound to a metal through O, in which what changes is the group that leaves", "SiF₃–OAl(OH)₃⁻ with each etchant"], "structures_ang": {"the separate cluster": ["O 0.251 -2.319 -0.936", "Al 0.578 -0.609 -0.702", "O 2.330 -0.507 -0.770", "O -0.281 0.478 -1.791", "O -0.008 -0.087 0.903", "Si -0.920 0.915 1.673", "F -2.454 0.888 1.229", "F -0.944 0.640 3.246", "F -0.482 2.444 1.530", "H -0.675 -2.593 -0.948", "H 2.725 0.372 -0.695", "H -0.120 0.378 -2.739"], "the reactants' complex": ["O -1.080 0.615 0.234", "Al -0.473 0.232 -1.425", "O -1.505 -0.993 -2.123", "O -0.217 1.725 -2.295", "O 1.116 -0.502 -1.255", "Si 2.148 -1.352 -0.455", "F 2.254 -2.865 -0.948", "F 1.865 -1.438 1.111", "F 3.634 -0.782 -0.577", "F -1.555 -1.223 1.785", "F 0.179 2.192 1.627", "O 1.435 3.165 -0.516", "O -0.046 0.241 3.476", "O -1.206 -3.013 -0.158", "H -1.316 -0.173 0.874", "H -2.441 -0.791 -2.256", "H -0.986 2.266 -2.519", "H -0.560 1.313 0.807", "H 1.021 2.844 0.323", "H 0.896 2.726 -1.211", "H -0.598 -0.370 2.935", "H 0.098 1.006 2.870", "H -1.335 -2.410 -0.922", "H -1.326 -2.412 0.618"], "saddle 1": ["O -1.104 -0.762 -0.116", "Al 0.462 -0.800 -1.028", "O 0.447 -1.956 -2.332", "O 0.765 0.862 -1.516", "O 1.584 -1.394 0.180", "Si 1.908 -2.022 1.583", "F 1.109 -3.328 2.044", "F 2.186 -1.052 2.823", "F 3.391 -2.666 1.432", "F -0.336 -1.147 2.161", "F -2.676 1.102 -0.384", "O -0.533 2.584 0.230", "O -1.679 1.466 -2.848", "O 0.074 1.432 2.713", "H -1.789 0.013 -0.220", "H -0.042 -1.729 -3.134", "H 1.576 1.064 -2.002", "H -0.890 -0.917 0.892", "H 0.057 2.082 -0.379", "H -1.407 2.154 0.067", "H -2.173 1.360 -2.001", "H -0.753 1.324 -2.558", "H -0.054 0.468 2.541", "H -0.124 1.861 1.849"], "intermediate 1": ["O -1.379 -1.689 -0.719", "Al -1.392 0.029 -0.231", "O -2.974 0.578 -0.749", "O -1.121 0.157 1.524", "O -0.080 0.910 -0.952", "Si 1.486 1.240 -1.084", "F 2.545 0.854 0.126", "F 1.896 -0.272 -1.814", "F 2.066 1.977 -2.431", "F 1.354 2.801 -0.361", "F -2.494 -2.548 -2.631", "O 1.305 -0.985 2.038", "O 1.246 -2.513 -0.315", "O -0.068 2.655 2.064", "H -1.993 -2.161 -1.786", "H -3.207 1.500 -0.582", "H -1.817 -0.169 2.112", "H 1.566 -1.806 -0.912", "H 0.407 -0.581 1.919", "H 1.905 -0.330 1.642", "H 1.293 -2.091 0.575", "H -0.500 -2.122 -0.607", "H -0.483 1.770 1.931", "H 0.439 2.794 1.241"], "saddle 2": ["O -0.240 2.658 0.347", "Al -0.760 1.149 -0.389", "O -1.055 1.295 -2.130", "O -2.186 0.716 0.562", "O 0.565 -0.052 -0.225", "Si 0.529 -1.671 -0.663", "F 2.199 -1.763 -0.534", "F 0.619 -2.868 -1.810", "F 0.217 -2.518 0.717", "F -1.101 -1.501 -1.096", "F 2.395 0.797 1.021", "O 0.986 0.696 3.423", "O -1.230 -0.825 2.608", "O 0.879 -0.325 -3.127", "H 0.628 3.000 0.095", "H -1.190 2.184 -2.483", "H -2.801 0.103 0.136", "H -0.784 -1.536 2.115", "H 1.596 0.391 0.428", "H 1.524 0.764 2.609", "H -1.619 -0.253 1.895", "H 0.201 0.169 3.150", "H 0.160 0.312 -2.881", "H 0.470 -0.924 -3.768"], "intermediate 2": ["O -1.886 0.967 1.445", "Al -1.569 0.515 -0.223", "O -0.333 1.565 -0.946", "O -3.040 0.372 -1.147", "O -0.736 -1.090 0.045", "Si 0.417 -1.895 -1.120", "F 1.528 -2.531 -2.210", "F -0.601 -3.224 -1.269", "F 1.227 -2.571 0.189", "F -0.387 -1.058 -2.347", "F 2.355 0.156 1.319", "O 0.150 -0.589 2.585", "O 1.424 2.637 0.931", "O 1.517 -0.378 -0.936", "H -2.121 1.883 1.638", "H -0.535 2.013 -1.778", "H -2.964 0.151 -2.085", "H -0.427 -1.167 0.984", "H 1.000 -0.267 2.186", "H -0.498 0.133 2.430", "H 1.835 1.766 1.146", "H 0.760 2.391 0.249", "H 1.912 -0.220 0.015", "H 0.971 0.440 -1.101"], "saddle 3": ["O -1.373 -2.828 -0.967", "Al -0.831 -1.704 0.263", "O -0.155 -2.712 1.529", "O -2.074 -0.593 0.863", "O 0.470 -0.612 -0.370", "Si 0.555 0.225 -1.959", "F 0.570 1.101 -3.411", "F -1.105 -0.130 -2.153", "F 2.195 0.552 -1.684", "F 0.956 -1.212 -2.761", "F 0.683 1.778 2.711", "O 2.156 0.087 1.523", "O -1.092 1.835 0.987", "O 0.125 1.783 -1.099", "H -1.589 -2.413 -1.813", "H 0.102 -2.279 2.354", "H -2.709 -0.921 1.513", "H 1.171 -0.344 0.301", "H 1.615 0.781 2.021", "H 2.929 0.560 1.180", "H -0.374 1.828 1.727", "H -1.537 0.934 1.024", "H -0.485 1.812 -0.083", "H -0.202 2.471 -1.696"], "intermediate 3": ["O -0.403 2.003 1.893", "Al -0.706 1.220 0.371", "O 0.678 1.448 -0.762", "O -2.244 1.623 -0.350", "O -0.737 -0.582 0.530", "Si 0.259 -2.029 -0.139", "F 1.580 -1.510 0.810", "F -0.373 -2.890 1.186", "F 1.103 -3.397 -0.660", "F -1.116 -2.480 -1.072", "F 2.696 2.325 0.112", "O -2.898 -0.519 -2.008", "O 2.259 0.792 2.256", "O 0.842 -1.024 -1.444", "H 0.455 1.727 2.267", "H 1.629 1.874 -0.369", "H -2.428 2.533 -0.618", "H -1.325 -0.913 1.227", "H -2.709 0.276 -1.458", "H -2.282 -1.196 -1.667", "H 1.986 -0.036 1.814", "H 2.510 1.383 1.505", "H 0.349 -1.166 -2.264", "H 0.875 0.537 -1.160"], "saddle 4": ["O -1.375 0.694 1.433", "Al -1.532 0.697 -0.322", "O 0.079 0.986 -1.143", "O -2.511 2.050 -0.830", "O -1.891 -0.885 -0.989", "Si 0.314 -2.602 -0.429", "F 0.619 -1.494 0.816", "F -0.983 -3.131 0.447", "F 1.508 -3.632 0.001", "F -0.237 -3.518 -1.726", "F 1.718 2.446 -0.110", "O 0.145 2.948 2.015", "O 2.787 0.298 1.082", "O 0.985 -1.470 -1.495", "H -0.853 -0.050 1.768", "H 0.787 1.640 -0.716", "H -3.294 2.271 -0.309", "H -2.536 -1.429 -0.518", "H -0.440 2.163 1.898", "H 0.774 2.858 1.261", "H 2.441 1.118 0.653", "H 2.066 -0.348 0.972", "H 0.896 -1.724 -2.426", "H 0.533 0.115 -1.333"], "the products' complex": ["O 0.372 -1.577 -0.773", "Al 1.835 -0.581 -0.780", "O 2.618 -0.995 -2.298", "O 2.865 -0.813 0.643", "O 1.295 1.115 -0.682", "Si -2.104 1.054 1.089", "F -2.862 0.794 2.571", "F -0.812 1.876 1.801", "F -1.229 -0.431 1.272", "F -3.301 0.217 0.238", "F -2.932 2.512 0.855", "O -1.247 1.317 -0.543", "O -1.462 -0.556 -2.438", "O 1.128 -0.644 2.785", "H -0.205 -1.373 -0.016", "H -1.494 0.665 -1.259", "H 3.383 -1.628 0.683", "H 1.831 1.741 -0.178", "H -0.219 1.302 -0.529", "H 1.792 -0.720 2.057", "H 3.480 -0.597 -2.478", "H -2.247 -1.125 -2.418", "H 0.284 -0.505 2.315", "H -0.766 -1.049 -1.917"], "saddle 5": ["O 2.053 -0.944 -0.462", "Al 0.355 -0.978 -0.933", "O 0.190 -2.056 -2.309", "O -0.540 -1.605 0.523", "O -0.360 0.609 -1.148", "Si -1.921 1.040 -1.537", "F -3.584 1.181 -1.367", "F -1.770 1.789 -3.002", "F -1.805 2.447 -0.604", "F -2.231 -0.515 -2.176", "F -2.372 -0.142 0.659", "O 2.394 0.460 1.804", "O 0.721 -1.373 2.913", "O 0.881 2.373 0.492", "H 2.714 -0.853 -1.161", "H -0.663 -1.944 -2.755", "H -1.467 -0.907 0.648", "H 0.405 1.749 -0.124", "H 1.366 -0.678 2.614", "H 1.853 1.237 1.530", "H 2.399 -0.080 0.969", "H -0.061 -1.608 1.393", "H 0.174 2.926 0.852", "H 1.268 -2.128 3.179"], "intermediate 4": ["O -0.236 -2.076 0.600", "Al 0.531 -1.199 -0.892", "O 2.235 -1.040 -0.504", "O 0.306 -2.280 -2.246", "O -0.257 0.334 -0.920", "Si -1.925 0.729 -0.770", "F -3.595 1.096 -0.568", "F -1.625 2.386 -1.065", "F -1.746 1.001 0.953", "F -2.233 0.439 -2.432", "F -2.345 -0.952 -0.418", "O 2.437 0.668 1.611", "O 0.025 -0.321 2.496", "O 1.275 2.379 -0.228", "H -1.203 -1.960 0.429", "H 2.804 -1.815 -0.603", "H -0.575 -2.319 -2.644", "H 0.675 1.624 -0.518", "H 0.909 0.069 2.274", "H 2.081 1.432 1.099", "H 2.497 -0.028 0.909", "H -0.079 -1.509 1.433", "H 0.662 3.095 -0.007", "H -0.619 0.248 2.012"], "saddle 6": ["O -0.108 -2.218 0.618", "Al 0.415 -1.251 -0.791", "O 2.171 -1.019 -0.505", "O 0.264 -2.139 -2.309", "O -0.226 0.387 -0.836", "Si -1.919 0.766 -0.817", "F -3.605 1.100 -0.759", "F -1.595 2.447 -0.847", "F -1.930 0.820 0.934", "F -2.024 0.733 -2.532", "F -2.292 -0.930 -0.759", "O 2.259 0.648 1.447", "O 0.007 -0.267 2.500", "O 1.277 2.200 -0.121", "H -1.058 -2.401 0.606", "H 2.716 -1.817 -0.466", "H -0.634 -2.321 -2.616", "H 0.580 1.442 -0.482", "H 1.449 0.339 1.965", "H 1.830 1.490 0.773", "H 2.365 -0.083 0.735", "H 0.005 -1.089 1.938", "H 0.731 2.891 0.285", "H -0.675 0.271 2.038"], "intermediate 5": ["O -0.100 -2.287 0.655", "Al 0.421 -1.360 -0.757", "O 2.146 -1.028 -0.547", "O 0.013 -2.256 -2.206", "O -0.262 0.314 -0.807", "Si -2.020 0.794 -0.816", "F -3.663 1.212 -0.785", "F -1.556 2.402 -1.092", "F -1.926 1.078 0.885", "F -2.096 0.512 -2.492", "F -2.383 -0.844 -0.521", "O 2.333 0.486 1.719", "O -0.226 -0.303 2.552", "O 1.460 2.279 -0.136", "H -1.023 -2.573 0.628", "H 2.740 -1.789 -0.578", "H 0.145 -1.814 -3.056", "H 0.353 1.071 -0.607", "H 1.459 0.268 2.122", "H 1.834 1.772 0.630", "H 2.375 -0.128 0.941", "H -0.162 -1.099 1.966", "H 0.967 3.015 0.259", "H -0.828 0.279 2.043"], "saddle 7": ["O -0.834 0.368 1.483", "Al -0.272 -0.885 0.360", "O 0.766 -0.258 -0.934", "O 0.804 -1.967 1.258", "O -1.721 -1.633 -0.308", "Si -2.777 0.520 -2.335", "F -1.169 0.879 -2.701", "F -3.373 1.573 -3.420", "F -2.557 -0.943 -3.046", "F -2.557 1.279 -0.893", "F -4.275 0.007 -1.805", "O 3.128 0.850 -0.419", "O 1.190 1.336 3.052", "O 3.040 -0.565 2.001", "H -1.467 0.991 1.098", "H 2.223 0.482 -0.642", "H 2.264 -1.136 1.766", "H -1.622 -2.158 -1.112", "H 0.279 0.187 -1.648", "H 1.907 0.724 2.777", "H 2.977 1.787 -0.229", "H 0.423 1.044 2.499", "H 3.198 -0.053 1.176", "H 0.426 -2.426 2.021"]}, "run_times": ["search by a learned potential (OrbMol-v2) plus a model of solvation (24 atoms): 756 s on 32 vCPUs (AMD EPYC).", "convergence of saddles, with the descents to their ends, by B3LYP-D4 in C-PCM water, in PySCF, 9 runs (24 atoms): 516 to 1,119 s each on 8 vCPUs (AMD EPYC, Intel Xeon).", "relaxation of the lowest candidates by B3LYP-D4 in C-PCM water, in PySCF, 7 runs (24 atoms): 274 to 874 s each on 8 vCPUs (AMD EPYC, Intel Xeon).", "search by a learned potential (OrbMol-v2) plus a model of solvation, 5 runs (12 to 24 atoms): 114 to 1,808 s each on 16 vCPUs (AMD EPYC).", "vibrations by B3LYP-D4 in C-PCM water, in PySCF, 16 runs (12 to 24 atoms): 115 to 1,382 s each on 16 vCPUs (AMD EPYC, Intel Xeon).", "def2-TZVPD single points in PySCF, in four functionals in SMD water, and in ωB97M-V also in C-PCM and a vacuum, 16 runs (24 atoms): 459 to 904 s each on 8 vCPUs (AMD EPYC, Intel Xeon).", "relaxation of the lowest candidates by B3LYP-D4 in C-PCM water, in PySCF, 8 runs (2 to 12 atoms): 12 to 365 s each on 4 vCPUs (AMD EPYC, Intel Xeon).", "vibrations by B3LYP-D4 in C-PCM water, in PySCF, 6 runs (2 to 12 atoms): 7 to 189 s each on 4 vCPUs (AMD EPYC, Intel Xeon).", "def2-TZVPD single points in PySCF, in four functionals in SMD water, and in ωB97M-V also in C-PCM and a vacuum, 6 runs (2 to 12 atoms): 11 to 436 s each on 4 vCPUs (AMD EPYC, Intel Xeon).", "search by a learned potential (OrbMol-v2) plus a model of solvation, 3 runs (2 to 9 atoms): 11 to 176 s each on 4 vCPUs (AMD EPYC, Intel Xeon)."]}